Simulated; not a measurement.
{"formula": "CsTeF5", "space_group": "Pnma", "property": "infrared spectrum", "method": {"name": "r²SCAN, from the harmonic vibrations at Γ and the Born charges", "program": "dft", "known_error": "In our tests of r²SCAN on 200 measured infrared and Raman lines of 41 crystals, half of the frequencies were within 1.6% and nine in ten within 7%, soft ones worst, but no intensity was compared with a measurement."}, "notes": ["By symmetry, the optical modes are 12Ag + 9B1g + 12B2g + 9B3g, seen in Raman spectra alone; 11B1u + 8B2u + 11B3u, seen in infrared spectra alone; and 9Au, seen in neither.", "Only a few kinds of bond are examined in naming a mode's motion, so it may also stretch others.", "The lines are at their harmonic, transverse frequencies. Stability away from Γ wasn't calculated. Intensities are areas, averaged over directions and for a mole of the formula as it's written. A relative one has the largest as 100, and is null where symmetry forbids the line. Brackets give the direction of the field that is absorbed. Only the main shares of the kinetic energy are given.", "The values leave out spin–orbit coupling.", "The remaining notes are on the crystal's structure and ground state.", "The gap of a halide in r²SCAN is typically 25 to 35% too narrow, by our tests."], "caution": "Some of these results are doubtful; see the notes after them.", "values": {"infrared_active_lines": 30, "strongest_line_cm-1": 421, "its_intensity_km_per_mol": 542, "total_intensity_km_per_mol": 1555, "highest_polar_longitudinal_frequency_cm-1": 619, "lines": [{"frequency_cm-1": 25, "symmetry": "B3u (∥ a)", "relative_intensity": 0, "raman_active": false, "kinetic_energy": "Cs 46%, Te 33%, F 21%"}, {"frequency_cm-1": 32, "symmetry": "Ag", "relative_intensity": null, "raman_active": true, "kinetic_energy": "Cs 54%, Te 25%, F 21%"}, {"frequency_cm-1": 40, "symmetry": "B2g", "relative_intensity": null, "raman_active": true, "kinetic_energy": "Cs 55%, Te 25%, F 21%"}, {"frequency_cm-1": 40, "symmetry": "Au", "relative_intensity": null, "raman_active": false, "kinetic_energy": "F 42%, Cs 40%, Te 18%"}, {"frequency_cm-1": 44, "symmetry": "B1u (∥ c)", "relative_intensity": 1, "raman_active": false, "kinetic_energy": "Cs 74%, F 21%"}, {"frequency_cm-1": 45, "symmetry": "Ag", "relative_intensity": null, "raman_active": true, "kinetic_energy": "Cs 44%, Te 29%, F 27%"}, {"frequency_cm-1": 46, "symmetry": "B1g", "relative_intensity": null, "raman_active": true, "kinetic_energy": "Cs 71%, Te 18%"}, {"frequency_cm-1": 47, "symmetry": "B3g", "relative_intensity": null, "raman_active": true, "kinetic_energy": "Cs 83%, F 17%"}, {"frequency_cm-1": 48, "symmetry": "Au", "relative_intensity": null, "raman_active": false, "kinetic_energy": "Cs 38%, Te 38%, F 24%", "motion": "shifts TeF₅ groups"}, {"frequency_cm-1": 50, "symmetry": "B1u (∥ c)", "relative_intensity": 0, "raman_active": false, "kinetic_energy": "Te 55%, F 35%", "motion": "shifts TeF₅ groups"}, {"frequency_cm-1": 52, "symmetry": "B2g", "relative_intensity": null, "raman_active": true, "kinetic_energy": "F 50%, Te 27%, Cs 23%"}, {"frequency_cm-1": 54, "symmetry": "B2u (∥ b)", "relative_intensity": 0, "raman_active": false, "kinetic_energy": "F 70%, Cs 21%", "motion": "turns TeF₅ groups"}, {"frequency_cm-1": 55, "symmetry": "Ag", "relative_intensity": null, "raman_active": true, "kinetic_energy": "Cs 57%, F 32%"}, {"frequency_cm-1": 60, "symmetry": "B3g", "relative_intensity": null, "raman_active": true, "kinetic_energy": "F 58%, Te 34%", "motion": "shifts TeF₅ groups"}, {"frequency_cm-1": 62, "symmetry": "B3u (∥ a)", "relative_intensity": 0, "raman_active": false, "kinetic_energy": "Cs 37%, F 33%, Te 30%", "motion": "shifts TeF₅ groups"}, {"frequency_cm-1": 62, "symmetry": "B2g", "relative_intensity": null, "raman_active": true, "kinetic_energy": "Cs 80%"}, {"frequency_cm-1": 63, "symmetry": "Au", "relative_intensity": null, "raman_active": false, "kinetic_energy": "F 94%", "motion": "turns TeF₅ groups"}, {"frequency_cm-1": 63, "symmetry": "B1g", "relative_intensity": null, "raman_active": true, "kinetic_energy": "F 65%, Cs 18%, Te 17%"}, {"frequency_cm-1": 65, "symmetry": "B2u (∥ b)", "relative_intensity": 6, "raman_active": false, "kinetic_energy": "F 62%, Cs 33%"}, {"frequency_cm-1": 69, "symmetry": "B3u (∥ a)", "relative_intensity": 2, "raman_active": false, "kinetic_energy": "Cs 64%, F 25%"}, {"frequency_cm-1": 73, "symmetry": "B1u (∥ c)", "relative_intensity": 4, "raman_active": false, "kinetic_energy": "Cs 62%, Te 23%"}, {"frequency_cm-1": 74, "symmetry": "B2g", "relative_intensity": null, "raman_active": true, "kinetic_energy": "Te 44%, Cs 28%, F 27%", "motion": "shifts TeF₅ groups"}, {"frequency_cm-1": 76, "symmetry": "Ag", "relative_intensity": null, "raman_active": true, "kinetic_energy": "Cs 41%, Te 36%, F 23%"}, {"frequency_cm-1": 80, "symmetry": "B3g", "relative_intensity": null, "raman_active": true, "kinetic_energy": "F 90%", "motion": "turns TeF₅ groups"}, {"frequency_cm-1": 84, "symmetry": "B1g", "relative_intensity": null, "raman_active": true, "kinetic_energy": "F 84%", "motion": "turns TeF₅ groups"}, {"frequency_cm-1": 86, "symmetry": "B1u (∥ c)", "relative_intensity": 1, "raman_active": false, "kinetic_energy": "F 81%, Cs 15%", "motion": "turns TeF₅ groups"}, {"frequency_cm-1": 87, "symmetry": "B2u (∥ b)", "relative_intensity": 0, "raman_active": false, "kinetic_energy": "F 80%", "motion": "turns TeF₅ groups"}, {"frequency_cm-1": 90, "symmetry": "Au", "relative_intensity": null, "raman_active": false, "kinetic_energy": "F 79%, Cs 15%", "motion": "turns TeF₅ groups"}, {"frequency_cm-1": 92, "symmetry": "B3u (∥ a)", "relative_intensity": 0, "raman_active": false, "kinetic_energy": "F 76%", "motion": "turns TeF₅ groups"}, {"frequency_cm-1": 103, "symmetry": "Ag", "relative_intensity": null, "raman_active": true, "kinetic_energy": "F 69%, Te 28%", "motion": "turns TeF₅ groups"}, {"frequency_cm-1": 107, "symmetry": "B3g", "relative_intensity": null, "raman_active": true, "kinetic_energy": "F 79%", "motion": "turns TeF₅ groups"}, {"frequency_cm-1": 110, "symmetry": "B1g", "relative_intensity": null, "raman_active": true, "kinetic_energy": "F 84%", "motion": "turns TeF₅ groups"}, {"frequency_cm-1": 111, "symmetry": "B2g", "relative_intensity": null, "raman_active": true, "kinetic_energy": "F 64%, Te 23%", "motion": "turns TeF₅ groups"}, {"frequency_cm-1": 153, "symmetry": "B1u (∥ c)", "relative_intensity": 2, "raman_active": false, "kinetic_energy": "F 94%", "motion": "bends TeF₅ groups"}, {"frequency_cm-1": 154, "symmetry": "B3u (∥ a)", "relative_intensity": 0, "raman_active": false, "kinetic_energy": "F 93%", "motion": "bends TeF₅ groups"}, {"frequency_cm-1": 159, "symmetry": "B2g", "relative_intensity": null, "raman_active": true, "kinetic_energy": "F 95%", "motion": "bends TeF₅ groups"}, {"frequency_cm-1": 159, "symmetry": "Ag", "relative_intensity": null, "raman_active": true, "kinetic_energy": "F 96%", "motion": "bends TeF₅ groups"}, {"frequency_cm-1": 161, "symmetry": "B3g", "relative_intensity": null, "raman_active": true, "kinetic_energy": "F 91%", "motion": "bends TeF₅ groups"}, {"frequency_cm-1": 163, "symmetry": "B2u (∥ b)", "relative_intensity": 3, "raman_active": false, "kinetic_energy": "F 94%", "motion": "bends TeF₅ groups"}, {"frequency_cm-1": 163, "symmetry": "B1g", "relative_intensity": null, "raman_active": true, "kinetic_energy": "F 89%", "motion": "bends TeF₅ groups"}, {"frequency_cm-1": 163, "symmetry": "Au", "relative_intensity": null, "raman_active": false, "kinetic_energy": "F 92%", "motion": "bends TeF₅ groups"}, {"frequency_cm-1": 202, "symmetry": "Au", "relative_intensity": null, "raman_active": false, "kinetic_energy": "F 100%", "motion": "bends TeF₅ groups"}, {"frequency_cm-1": 202, "symmetry": "B2u (∥ b)", "relative_intensity": 0, "raman_active": false, "kinetic_energy": "F 100%", "motion": "bends TeF₅ groups"}, {"frequency_cm-1": 214, "symmetry": "B1g", "relative_intensity": null, "raman_active": true, "kinetic_energy": "F 99%", "motion": "bends TeF₅ groups"}, {"frequency_cm-1": 216, "symmetry": "B3g", "relative_intensity": null, "raman_active": true, "kinetic_energy": "F 100%", "motion": "bends TeF₅ groups"}, {"frequency_cm-1": 232, "symmetry": "Ag", "relative_intensity": null, "raman_active": true, "kinetic_energy": "F 98%", "motion": "bends TeF₅ groups"}, {"frequency_cm-1": 237, "symmetry": "B1u (∥ c)", "relative_intensity": 0, "raman_active": false, "kinetic_energy": "F 100%", "motion": "bends TeF₅ groups"}, {"frequency_cm-1": 241, "symmetry": "B2g", "relative_intensity": null, "raman_active": true, "kinetic_energy": "F 100%", "motion": "bends TeF₅ groups"}, {"frequency_cm-1": 247, "symmetry": "B3u (∥ a)", "relative_intensity": 0, "raman_active": false, "kinetic_energy": "F 100%", "motion": "bends TeF₅ groups"}, {"frequency_cm-1": 267, "symmetry": "B3u (∥ a)", "relative_intensity": 20, "raman_active": false, "kinetic_energy": "F 71%, Te 29%", "motion": "bends TeF₅ groups"}, {"frequency_cm-1": 279, "symmetry": "Ag", "relative_intensity": null, "raman_active": true, "kinetic_energy": "F 80%, Te 20%", "motion": "bends TeF₅ groups"}, {"frequency_cm-1": 287, "symmetry": "B1u (∥ c)", "relative_intensity": 6, "raman_active": false, "kinetic_energy": "F 75%, Te 25%", "motion": "bends TeF₅ groups"}, {"frequency_cm-1": 292, "symmetry": "B2g", "relative_intensity": null, "raman_active": true, "kinetic_energy": "F 81%, Te 19%", "motion": "bends TeF₅ groups"}, {"frequency_cm-1": 329, "symmetry": "B2u (∥ b)", "relative_intensity": 10, "raman_active": false, "kinetic_energy": "F 90%", "motion": "bends TeF₅ groups"}, {"frequency_cm-1": 329, "symmetry": "B1u (∥ c)", "relative_intensity": 6, "raman_active": false, "kinetic_energy": "F 91%", "motion": "bends TeF₅ groups"}, {"frequency_cm-1": 331, "symmetry": "B3g", "relative_intensity": null, "raman_active": true, "kinetic_energy": "F 90%", "motion": "bends TeF₅ groups"}, {"frequency_cm-1": 331, "symmetry": "Au", "relative_intensity": null, "raman_active": false, "kinetic_energy": "F 93%", "motion": "bends TeF₅ groups"}, {"frequency_cm-1": 332, "symmetry": "Ag", "relative_intensity": null, "raman_active": true, "kinetic_energy": "F 91%", "motion": "bends TeF₅ groups"}, {"frequency_cm-1": 334, "symmetry": "B3u (∥ a)", "relative_intensity": 0, "raman_active": false, "kinetic_energy": "F 93%", "motion": "bends TeF₅ groups"}, {"frequency_cm-1": 334, "symmetry": "B1g", "relative_intensity": null, "raman_active": true, "kinetic_energy": "F 92%", "motion": "bends TeF₅ groups"}, {"frequency_cm-1": 337, "symmetry": "B2g", "relative_intensity": null, "raman_active": true, "kinetic_energy": "F 95%", "motion": "bends TeF₅ groups"}, {"frequency_cm-1": 421, "symmetry": "B2u (∥ b)", "relative_intensity": 100, "raman_active": false, "kinetic_energy": "F 80%, Te 20%", "motion": "stretches Te–F antisymmetrically"}, {"frequency_cm-1": 430, "symmetry": "Au", "relative_intensity": null, "raman_active": false, "kinetic_energy": "F 81%, Te 19%", "motion": "stretches Te–F antisymmetrically"}, {"frequency_cm-1": 446, "symmetry": "Ag", "relative_intensity": null, "raman_active": true, "kinetic_energy": "F 79%, Te 21%", "motion": "stretches Te–F antisymmetrically"}, {"frequency_cm-1": 453, "symmetry": "B1u (∥ c)", "relative_intensity": 87, "raman_active": false, "kinetic_energy": "F 77%, Te 23%", "motion": "stretches Te–F antisymmetrically"}, {"frequency_cm-1": 458, "symmetry": "B1g", "relative_intensity": null, "raman_active": true, "kinetic_energy": "F 97%", "motion": "stretches Te–F antisymmetrically"}, {"frequency_cm-1": 458, "symmetry": "B2g", "relative_intensity": null, "raman_active": true, "kinetic_energy": "F 84%, Te 15%", "motion": "stretches Te–F antisymmetrically"}, {"frequency_cm-1": 459, "symmetry": "B3g", "relative_intensity": null, "raman_active": true, "kinetic_energy": "F 87%", "motion": "stretches Te–F antisymmetrically"}, {"frequency_cm-1": 464, "symmetry": "Au", "relative_intensity": null, "raman_active": false, "kinetic_energy": "F 96%", "motion": "stretches Te–F antisymmetrically"}, {"frequency_cm-1": 465, "symmetry": "B3u (∥ a)", "relative_intensity": 4, "raman_active": false, "kinetic_energy": "F 77%, Te 23%", "motion": "stretches Te–F antisymmetrically"}, {"frequency_cm-1": 468, "symmetry": "B2u (∥ b)", "relative_intensity": 7, "raman_active": false, "kinetic_energy": "F 98%", "motion": "stretches Te–F antisymmetrically"}, {"frequency_cm-1": 471, "symmetry": "B3g", "relative_intensity": null, "raman_active": true, "kinetic_energy": "F 89%", "motion": "stretches Te–F antisymmetrically"}, {"frequency_cm-1": 477, "symmetry": "B1g", "relative_intensity": null, "raman_active": true, "kinetic_energy": "F 77%, Te 23%", "motion": "stretches Te–F antisymmetrically"}, {"frequency_cm-1": 497, "symmetry": "B1u (∥ c)", "relative_intensity": 0, "raman_active": false, "kinetic_energy": "F 100%", "motion": "stretches Te–F"}, {"frequency_cm-1": 497, "symmetry": "Ag", "relative_intensity": null, "raman_active": true, "kinetic_energy": "F 97%", "motion": "stretches Te–F"}, {"frequency_cm-1": 504, "symmetry": "B2g", "relative_intensity": null, "raman_active": true, "kinetic_energy": "F 90%", "motion": "stretches Te–F antisymmetrically"}, {"frequency_cm-1": 515, "symmetry": "B3u (∥ a)", "relative_intensity": 0, "raman_active": false, "kinetic_energy": "F 98%", "motion": "stretches Te–F"}, {"frequency_cm-1": 597, "symmetry": "B3u (∥ a)", "relative_intensity": 26, "raman_active": false, "kinetic_energy": "F 87%", "motion": "stretches Te–F"}, {"frequency_cm-1": 597, "symmetry": "Ag", "relative_intensity": null, "raman_active": true, "kinetic_energy": "F 87%", "motion": "stretches Te–F"}, {"frequency_cm-1": 616, "symmetry": "B2g", "relative_intensity": null, "raman_active": true, "kinetic_energy": "F 86%", "motion": "stretches Te–F"}, {"frequency_cm-1": 616, "symmetry": "B1u (∥ c)", "relative_intensity": 0, "raman_active": false, "kinetic_energy": "F 86%", "motion": "stretches Te–F"}]}, "structure": {"cell": {"a": 10.187, "b": 6.659, "c": 8.269}, "sites": [["Cs", "4c", 0.1693, 0.25, 0.1344], ["Te", "4c", 0.069, 0.25, 0.6381], ["F", "4c", 0.2496, 0.25, 0.6937], ["F", "8d", 0.0702, 0.0382, 0.8071], ["F", "8d", 0.136, 0.0468, 0.4809]], "relaxed_in": "r²SCAN", "starting_structure": "a calculated one from the Materials Project"}, "ground_state": {"method": "r²SCAN", "program": "dft", "energy_above_hull_meV_per_atom": 0, "magnetic_order": "none"}, "notes_on_the_results": {"notes": ["The second strongest line, at 453 cm⁻¹, is 87% as strong as the strongest, so a small error could make them change places.", "The Born charges, as means over directions and each element's atoms, are 1.33 for Cs, 3.96 for Te and −1.06 for F. A line's dipole needn't follow from the mean Born charges, since their principal values run from 2.97 to 4.69 for Te and from −2.01 to −0.56 for F."]}, "run_times": {"this_property": ["r²SCAN DFPT Γ-point phonons, permittivity and Born charges with their ground state (28 atoms, 24 k-points, further k-points of its own for the field's response): 1.7 min on 16 vCPUs (Intel Xeon)."]}}